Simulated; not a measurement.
{"formula": "SrMg2Pd", "space_group": "Cmcm", "property": "electric field gradients and quadrupole couplings", "method": {"name": "r²SCAN", "program": "dft", "known_error": "In our tests on 74 crystals, 83 quadrupole couplings of various elements lay typically 10% from the measured ones, and within 25% four times in five, though small ones can be far off."}, "notes": ["The gradients are for atoms at rest. Vzz is the tensor's principal value of largest size. A coupling is the size of eQVzz/h, for the isotope's tabulated quadrupole moment Q (Stone, IAEA, INDC(NDS)-0833, 2021)."], "caution": "Some of these results are doubtful; see the notes after them.", "values": {"sites": {"Sr": {"Vzz_1e21_V_per_m2": 5.05, "asymmetry": 0.77, "isotope": "87Sr", "quadrupole_coupling_size_MHz": 37.2, "highest_NQR_line_MHz": 5.89}, "Mg": {"Vzz_1e21_V_per_m2": 1.1, "asymmetry": 0.64, "Vzz_axis": "at 72° to its shortest bond (to Pd)", "isotope": "25Mg", "quadrupole_coupling_size_MHz": 5.31, "highest_NQR_line_MHz": 1.49}, "Pd": {"Vzz_1e21_V_per_m2": null}}}, "structure": {"cell": {"a": 4.402, "b": 11.278, "c": 8.187}, "sites": [["Sr", "4c", 0, 0.0519, 0.25], ["Mg", "8f", 0, 0.3323, 0.0607], ["Pd", "4c", 0, 0.7711, 0.25]], "relaxed_in": "r²SCAN", "starting_structure": "a calculated one from the Materials Project"}, "ground_state": {"method": "r²SCAN", "program": "dft", "energy_above_hull_meV_per_atom": 0, "magnetic_order": "none"}, "notes_on_the_results": {"notes": ["In 10²¹ V/m², Vzz comes out as +3.99 (asymmetry 0.81) at Pd. That isn't given as a value, since it's what is left of large parts that cancel, on which our codes have disagreed.", "At Sr, a coarser mesh of k-points may change the gradient by up to a quarter, or by 0.04 × 10²¹ V/m² where it is small.", "Where the asymmetry is near 1, Vzz's sign and axis say little."]}, "run_times": {"this_property": ["r²SCAN single point with electric field gradients, 2 runs (8 atoms): 12 s (960 k-points) and 19 s (1,920 k-points) on 16 vCPUs."]}}